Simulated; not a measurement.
{"formula": "Li2CrTi2S6", "space_group": "C2/m", "property": "magnetic ground state among collinear orders", "method": {"name": "r²SCAN", "program": "dft", "known_error": "On insulators without a U in our tests, it told rightly whether a magnet has a net moment or is an antiferromagnet in 124 of 135, missed measured ordered moments by 0.4 μB on average, and gave an order to 9 of 22 that really have none. Its competing phases and elements may have used any of our builds. Put on one zero, their energies agreed within 0.13 meV per atom in nine of ten, but about one magnetic run in fifty ended in another state."}, "notes": ["The moments are spins alone, and a site's is that within a sphere whose radius is about 0.4 of its atom's shortest bond."], "caution": "Some of these results are doubtful; see the notes after them.", "structure": {"cell": {"a": 5.992, "b": 10.457, "c": 6.404, "beta": 107.01}, "sites": [["Li", "4g", 0, 0.1731, 0], ["Cr", "2c", 0, 0, 0.5], ["Ti", "4h", 0, 0.3455, 0.5], ["S", "4i", 0.2489, 0, 0.2626], ["S", "8j", 0.2335, 0.1663, 0.7223]], "relaxed_in": "r²SCAN", "starting_structure": "a calculated one from the Alexandria database"}, "values": {"magnetic_order": "antiferromagnetic", "kind_of_order_is_decided_in_this_method": true, "net_moment_μB_per_formula_unit": 0.0, "site_moments_μB": {"Cr": [2.7, -2.7], "Ti": [0.37, -0.37]}, "list_of_orders": [{"order": "spins opposed in none of the Cr–Cr pairs at 6.00 Å, all at 6.41 Å and all at 7.39 Å", "energy_meV_per_magnetic_atom": -0.3}, {"order": "parallel spins on Cr with Ti opposed", "energy_meV_per_magnetic_atom": 0}, {"order": "the ground state's order (spins opposed in 2/3 of the Cr–Cr pairs at 6.00 Å, all at 6.41 Å and all at 7.39 Å)", "energy_meV_per_magnetic_atom": 0.8}, {"order": "spins opposed in 2/3 of the Cr–Cr pairs at 6.00 Å, none at 6.41 Å and none at 7.39 Å", "energy_meV_per_magnetic_atom": 3.8}]}, "ground_state": {"method": "r²SCAN", "program": "dft", "energy_above_hull_meV_per_atom": 20}, "notes_on_the_results": {"notes": ["By their coarse meshes of k-points, the list's energies can be several meV off.", "Spins are parallel out to 5.99 Å, and opposed in all of the Cr–Cr pairs at 6.03 Å and in all at 6.40 Å. With its spins parallel, the net moment is 4.00 μB per formula unit, which counts the spin outside the spheres too.", "This is the lowest state found from nine collinear starts. The list's distances and energies, per Cr, are from rougher runs with fewer k-points, on the structure relaxed from parallel spins. With the two compared states relaxed and with the full k-points, this state lies 4.1 meV per Cr below parallel spins. The order that is lowest in the list has no final run to set against this one, so the pattern of the opposed spins is in doubt. The list leaves out further states, from +7.4 up.", "Calculated moments can open a gap as narrow as this crystal's in one that is really a metal, as r²SCAN's do in TaSe₂, though a real gap may also be wider."]}}